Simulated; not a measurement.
{"formula": "La4Co3Al16", "space_group": "P4/mmm", "property": "electric field gradients and quadrupole couplings", "method": {"name": "r²SCAN", "program": "dft", "known_error": "In our tests on 74 crystals, 83 quadrupole couplings of various elements lay typically 10% from the measured ones, and within 25% four times in five, though small ones can be far off."}, "notes": ["The gradients are for atoms at rest. Vzz is the tensor's principal value of largest size. A coupling is the size of eQVzz/h, for the isotope's tabulated quadrupole moment Q (Stone, IAEA, INDC(NDS)-0833, 2021). A site's number counts its element's sites in the structure's order.", "The remaining notes are on the crystal's structure and ground state.", "r²SCAN puts the magnetic metals Cr, Fe and Co too low in energy beside many of their compounds, so one that has been made can seem unstable, most of all where that element is among its competing phases."], "caution": "Some of these results are doubtful; see the notes after them.", "values": {"sites": {"La": {"Vzz_1e21_V_per_m2": -3.2, "asymmetry": 0.44, "isotope": "139La", "quadrupole_coupling_size_MHz": 15.9, "highest_NQR_line_MHz": 3.35}, "Co1": {"Vzz_1e21_V_per_m2": -0.7, "asymmetry": 0.0, "isotope": "59Co", "quadrupole_coupling_size_MHz": 7.08, "highest_NQR_line_MHz": 1.52}, "Co2": {"Vzz_1e21_V_per_m2": -1.54, "asymmetry": 0.46, "isotope": "59Co", "quadrupole_coupling_size_MHz": 15.6, "highest_NQR_line_MHz": 3.27}, "Al1": {"Vzz_1e21_V_per_m2": -0.7, "asymmetry": 0.0, "Vzz_axis": "along c (towards a neighbouring Co)", "isotope": "27Al", "quadrupole_coupling_size_MHz": 2.49, "highest_NQR_line_MHz": 0.748}, "Al2": {"Vzz_1e21_V_per_m2": 1.91, "asymmetry": 0.0, "Vzz_axis": "along c", "isotope": "27Al", "quadrupole_coupling_size_MHz": 6.77, "highest_NQR_line_MHz": 2.03}, "Al3": {"Vzz_1e21_V_per_m2": 1.11, "asymmetry": 0.06, "Vzz_axis": "along c", "isotope": "27Al", "quadrupole_coupling_size_MHz": 3.93, "highest_NQR_line_MHz": 1.18}, "Al4": {"Vzz_1e21_V_per_m2": 4.36, "asymmetry": 0.21, "Vzz_axis": "at 88° to its shortest bond (to Co)", "isotope": "27Al", "quadrupole_coupling_size_MHz": 15.4, "highest_NQR_line_MHz": 4.59}}}, "structure": {"cell": {"a": 6.158, "c": 11.478}, "sites": [["La", "4i", 0, 0.5, 0.1952], ["Co", "1a", 0, 0, 0], ["Co", "2e", 0, 0.5, 0.5], ["Al", "2g", 0, 0, 0.2162], ["Al", "2h", 0.5, 0.5, 0.1904], ["Al", "4j", 0.2763, 0.2763, 0], ["Al", "8r", 0.2484, 0.2484, 0.3889]], "relaxed_in": "r²SCAN", "starting_structure": "a guess, made by putting other elements into a known structure and scaling its cell"}, "ground_state": {"method": "r²SCAN", "program": "dft", "energy_above_hull_meV_per_atom": 98, "magnetic_order": "none"}, "notes_on_the_results": {"notes": ["By Löwdin's projections, Al2's p orbital along the axis of Vzz holds 0.63 electrons, and the two across it 0.72 each on average; Al3's p orbital along the axis of Vzz holds 0.66 electrons, and the two across it 0.71 each on average; Al4's p orbital along the axis of Vzz holds 0.53 electrons, and the two across it 0.78 each on average. These counts move charge from anions to cations, so they compare only between sites with like neighbours, and to about 0.03 electron. In our tests such counts followed large changes of a gradient, but not always those of about 10%.", "At La, Co1 and Co2, a coarser mesh of k-points may change the gradient by up to a quarter, or by 0.04 × 10²¹ V/m² where it is small."]}, "run_times": {"this_property": ["r²SCAN single point with electric field gradients, 2 runs (23 atoms): 13 s (192 k-points) and 16 s (432 k-points) on 16 vCPUs (AMD EPYC).", "r²SCAN single point (23 atoms, 192 k-points): 17 s on 16 vCPUs (AMD EPYC).", "Together these used 12 vCPU-minutes."]}}